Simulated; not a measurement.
{"formula": "C6H15N3OP2", "space_group": "P-3", "property": "effective masses", "method": {"name": "r²SCAN+rVV10 without spin–orbit coupling or phonons, as the bare bands' conductivity masses, averaged over each edge's carriers at 300 K", "program": "The DFT code and BoltzTraP2 26.3.1"}, "notes": ["A carrier's mass is the harmonic mean over directions.", "The distance to the next band is the least at one k-point, among the states within 0.1 eV of the edge.", "A density-of-states mass gives the effective density of states at 300 K, and can lie under the conductivity mass where a band isn't parabolic.", "Values are capped at 50 mₑ. A heavier mass is only rough, and the interpolation's noise can make it far too light.", "Coordinates of k are in the reciprocal axes of the conventional cell.", "The remaining notes are on the crystal's structure and ground state.", "In a crystal of molecules, the gap in r²SCAN+rVV10 was typically 35 to 45% narrower than by G₀W₀ in our tests."], "caution": "Some of these results are doubtful; see the notes after them.", "values": {"electron_mass_mₑ": 2.6, "electron_masses_by_direction_mₑ": {"in the ab plane": 1.8, "along c": 13}, "electron_density_of_states_mass_mₑ": 3.3, "effective_density_of_conduction_states_at_300_K_per_cm3": 1.5e+20, "conduction_bottom_at": "A", "distance_to_the_next_conduction_band_eV": 0.04, "hole_mass_mₑ": 29, "hole_masses_by_direction_mₑ": {"in the ab plane": 24, "along c": "over 50"}, "hole_density_of_states_mass_mₑ": 20, "effective_density_of_valence_states_at_300_K_per_cm3": 2.3e+21, "valence_top_at": "near k = (0.38, −0.36, 0.28)", "distance_to_the_next_valence_band_eV": 0.0}, "structure": {"cell": {"a": 7.188, "c": 10.437}, "sites": [["C", "6g", 0.0369, 0.327, 0.1604], ["C", "6g", 0.2068, 0.8022, 0.6528], ["H", "6g", 0.0381, 0.356, 0.0576], ["H", "6g", 0.0489, 0.739, 0.6074], ["H", "6g", 0.0244, 0.3266, 0.6337], ["H", "6g", 0.0897, 0.2099, 0.1749], ["H", "6g", 0.1539, 0.4778, 0.2065], ["P", "2d", "1/3", "2/3", 0.5752], ["P", "2d", "1/3", "2/3", 0.8651], ["O", "2d", "1/3", "2/3", 0.432], ["N", "6g", 0.1801, 0.7546, 0.7905]], "relaxed_in": "r²SCAN+rVV10", "starting_structure": "a measured one from the Crystallography Open Database"}, "ground_state": {"method": "r²SCAN+rVV10", "program": "dft", "energy_above_hull_meV_per_atom": 193, "magnetic_order": "none"}, "notes_on_the_results": {"notes": ["Holes, whose edge lies at a point near k = (0.38, −0.36, 0.28): 23.9 mₑ in the ab plane and 50 along c, with a harmonic mean of 28.9. Their density-of-states mass, with all bands and valleys, is 20.1 mₑ. At the edge's own wavevector, the next band lies 0.14 eV lower. Among the states within 0.1 eV of the edge, that vertical distance falls to zero.", "The remaining notes are on the crystal's structure and ground state.", "Its volume ends 7% smaller than in the measured structure from which it began. The calculation leaves out thermal and zero-point expansion."], "on_the_method": {"known_error": "We have no test on crystals of molecules or on bands as narrow as its holes', whose masses depend strongly on the functional, and whose real carriers often hop as small polarons."}}, "run_times": {"this_property": ["r²SCAN+rVV10 single point with band energies, 6 runs (54 atoms, 24 k-points): from 5 s (bands at 2 k-points) to 31 s (bands at 320 k-points) on 16 vCPUs, summing to 1.8 min.", "BoltzTraP2, band interpolation and Boltzmann transport (54 atoms, 9 bands, 203 irreducible k-points): 4 s on 4 vCPUs (AMD EPYC).", "Together these used 28 vCPU-minutes."]}}